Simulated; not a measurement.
{"formula": "SrEu(CN2)Cl2", "space_group": "Cm", "property": "band gap", "method": {"name": "HSE06, without phonons or spin–orbit coupling", "program": "our DFT code", "known_error": "In our tests on three rock-salt chalcogenides of divalent europium, HSE06's gap was 1 to 1.5 eV narrower than the measured one, and we have no test on its other compounds."}, "notes": ["The least direct gap is taken within one spin.", "With divalent europium this gap depends on the code: VASP's is usually about 0.3 eV narrower than our DFT code's.", "HSE06 with spin–orbit coupling isn't set up here for magnets.", "Coordinates of k are in the reciprocal axes of the conventional cell.", "The remaining notes are on the crystal's structure and ground state.", "r²SCAN can make the volume of a compound of divalent Eu 5% too small.", "r²SCAN puts europium's filled 4f states too high, so the real gap may be much wider than r²SCAN's.", "r²SCAN can choose the wrong magnetic order, or give one to a crystal that really has none."], "caution": "The crystal's structure or ground state is in some doubt; see the notes after the results.", "structure": {"cell": {"a": 9.637, "b": 4.23, "c": 7.238, "beta": 98.13}, "sites": [["Sr", "2a", 0, 0, 0], ["Eu", "2a", 0.3635, 0, 0.5414], ["C", "2a", 0.6816, 0, 0.768], ["N", "2a", 0.5662, 0, 0.8216], ["N", "2a", 0.7971, 0, 0.7143], ["Cl", "2a", 0.0532, 0, 0.422], ["Cl", "2a", 0.3118, 0, 0.1233]], "relaxed_in": "r²SCAN", "starting_structure": "a calculated one from the Open Quantum Materials Database"}, "values": {"band_gap_eV": 3.23, "gap_type": "indirect", "valence_top_at": "zone-boundary point k = (1, 0, 0)", "conduction_bottom_at": "Γ", "least_direct_gap_eV": 3.31, "least_direct_gap_at": "Γ", "band_gap_with_spin_orbit_eV": null}, "ground_state": {"method": "r²SCAN", "program": "our DFT code", "energy_above_hull_meV_per_atom": 1, "band_gap_eV": 1.3, "magnetic_order": "ferromagnetic", "kind_of_order_is_decided_in_this_method": false}, "notes_on_the_results": {"notes": ["Both edges belong to the majority spin.", "The remaining notes are on the crystal's structure and ground state.", "The magnetic order is undecided, since the lowest states are too close to rank with confidence.", "The gap depends on the order: in r²SCAN and on the same k-points, another state, with opposed spins and no net moment, has a gap that is 0.08 eV wider."]}, "run_times": {"this_property": ["Our DFT code, HSE06 single point with band energies (7 atoms, 50 k-points, bands at 7 k-points, spin-polarised): 29 s on 16 vCPUs (Intel Xeon)."]}}